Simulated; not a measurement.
{"formula": "Rh6Ga5Sn", "space_group": "Cmmm", "property": "Mössbauer parameters", "of": {"nucleus": "119Sn"}, "method": {"name": "r²SCAN", "program": "dft", "known_error": "In our tests its isomer shifts missed 27 measured ones by 0.12 mm/s on average, and its splittings were typically a quarter off, and too large for tin(II)."}, "notes": ["The parameters are for atoms at rest. Velocities are for the γ ray of 23.87 keV. The splitting has the sign of eQVzz, for the excited level's tabulated quadrupole moment Q of −132 mb (Stone, IAEA, INDC(NDS)-0833, 2021).", "The isomer shift is against CaSnO₃ or SnO₂, from the density at the nucleus by a straight line that is fitted to the measured shifts of 27 sites. How well it ranks similar crystals hasn't been tested.", "Spin–orbit coupling is left out, which can move the gradients at and beside Sn. In our tests it moved some heavy elements' by next to nothing, and Bi's in Bi₂Se₃ by over half."], "structure": {"cell": {"a": 4.16, "b": 12.532, "c": 6.508}, "sites": [["Rh", "4k", 0, 0, 0.2375], ["Rh", "8n", 0, 0.3315, 0.2426], ["Ga", "2b", 0.5, 0, 0], ["Ga", "4i", 0, 0.1665, 0], ["Ga", "4j", 0, 0.1715, 0.5], ["Sn", "2c", 0.5, 0, 0.5]], "relaxed_in": "r²SCAN", "starting_structure": "a calculated one from the Alexandria database"}, "values": {"sites": {"Sn": {"isomer_shift_mm_per_s": 1.3, "quadrupole_splitting_mm_per_s": 0.57, "Vzz_1e21_V_per_m2": -6.89, "asymmetry": 0.02, "Vzz_axis": "along c"}}}, "ground_state": {"method": "r²SCAN", "program": "dft", "energy_above_hull_meV_per_atom": 57, "magnetic_order": "none"}, "notes_on_the_results": {"notes": ["By Löwdin's projections, Sn's valence shell holds 1.15 s and 2.53 p electrons, of which the p orbital along the axis of Vzz holds 0.89 electrons, and the two across it 0.82 each on average. These counts move charge from anions to cations, so they compare only between sites with like neighbours, and to about 0.03 electron. In our tests an imbalance of under 0.2 electron followed the gradient poorly. In a few test crystals an s electron was worth about +3.6 mm/s of shift, and a p electron −0.4."]}, "run_times": {"this_property": ["r²SCAN single point with electric field gradients (12 atoms, 1,050 k-points): 19 s on 16 vCPUs (AMD EPYC).", "r²SCAN single point with electric field gradients (12 atoms, 480 k-points): 32 s on 4 vCPUs (AMD EPYC).", "r²SCAN single point (12 atoms, 480 k-points): 47 s on 4 vCPUs (AMD EPYC).", "Together these used 10 vCPU-minutes."]}}